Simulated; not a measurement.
{"reaction": "[Ga(C₂H₃N₃)(H₂O)₅]³⁺ + C₂H₃N₃ ⇌ [Ga(C₂H₃N₃)₂(H₂O)₄]³⁺ + H₂O", "what": "Binding of C₂H₃N₃, to give Ga(III) with 2 × 1,2,4-triazole, at a net charge of +3", "ligand": {"name": "1,2,4-triazole", "as_a_neutral_molecule": "C₂H₃N₃", "SMILES_without_its_movable_protons,_and_with_its_donors_numbered": "c1[n:3]c[n-:1][n:2]1"}, "about": "An equilibrium in water at 25 °C and infinite dilution, of the sort that decides what wet etches, cleans and polishes dissolve and keep in solution. A complex here has one central atom, and is given in its lowest form found, with whatever number of bound waters that has. Ions and ligands are crossed to fill series, so many of these species would really precipitate, polymerise or react further, or form too slowly to be seen, and none of that is considered.", "series": ["Binding of C₂H₃N₃, to give M(III) with 2 × 1,2,4-triazole, at a net charge of +3", "Binding of L, with a charge of 0, to give Ga(III) with 2 × L, at a net charge of +3", "Binding of C₂H₃N₃, to give Ga(III) with n × 1,2,4-triazole, at a net charge of +3"], "method": {"solvent": "There are two models of the water, both inside a continuum. The fuller one gives each solute 12 explicit outer waters, beyond any that are bound to its centre. The other has no outer waters. The continuum has no hydrogen bonds, and hydrates small or highly charged ions too weakly, so without outer waters a reaction that neutralises charge is often too favourable by many powers of ten.", "structures": "The learned potential OrbMol-v2, with a cheap continuum and corrections from DFT, searched the number of bound waters, the donors, the protons' places, the shape and the conformation. The lowest forms were then relaxed in B3LYP-D4 by PySCF, in C-PCM water with SMD's radii, with def2-SVP on H to F, def2-TZVP on heavier atoms (less the main groups' f functions), and diffuse functions on N, chalcogens and halogens. They were ranked by their free energy in ωB97M-V, the main method, less 8 kJ/mol for each bound water, which is our estimate of its gain from outer waters. The lowest was given outer waters, as were any close second and any likely form with one or two more bound waters, which may last only among outer ones. The lowest of those was then taken, by that method and the potential's vibrations, or by DFT's own where those were in doubt. It's used in every method. The model with no outer waters uses the form from which that cluster was begun, which needn't be its own lowest. Except under its clusters, a species is described below as it is with no outer waters.", "outer_waters": "The learned potential searched about 250 arrangements of the outer waters on that form, and B3LYP-D4 relaxed the whole of the likeliest cluster in which the solute keeps its protons and ligands. Its vibrations are from one-sided differences of DFT's forces, less the potential's estimate of their anharmonic error. A solute X has the chemical potential of X(H₂O)₁₂, less that of (H₂O)₁₂ at a twelfth of the liquid's concentration. One minimum so stands for the liquid's many arrangements. Bound waters may come off as it relaxes, which leaves more than 12 outer ones, and those further ones are subtracted at water's own chemical potential. The solute's conformation isn't searched again among the waters, so it may keep an inner hydrogen bond that they would really open. A free ligand, or an ion with only water's ligands, usually has the mean of two or three independent searches. Any CCSD(T) value with outer waters is ωB97M-V's, plus what CCSD(T) changes in the reaction without them, in which each proton is for this counted as H₃O⁺ less H₂O. There is none if a species has another form among the waters.", "free_energies": "All methods share the terms for nuclear motion: a rigid rotor with B3LYP-D4's unscaled harmonic vibrations, from differences of its forces, with Grimme's free-rotor entropy for modes under about 100 cm⁻¹. Small imaginary wavenumbers, which waters' nearly free turns often give, count as real. The terms include the spin's multiplicity and the symmetry number, which for a complex and its clusters is that of its donors on the nearest ideal polyhedron, halved if it's chiral and its ligand isn't. A linear complex has the whole molecule's, if that is larger. Other forms, conformers and orbital degeneracy aren't counted. Solutes are at 1 mol/L, and water is the pure liquid.", "energies": "Final energies are single points by PySCF, in the def2-TZVPD basis with density fitting, in SMD's continuum of water at 25 °C, with SMD18's radii for Br and I and at least 2 Å for each metal. Elements past Kr have def2's scalar-relativistic core potentials, and there is no other relativity, no spin–orbit coupling and no counterpoise correction. The second continuum is C-PCM, with 1.2 times the van der Waals radii (1.32 Å for H, and at least 2.4 Å for metals) and no surface tensions. The values in a vacuum are on the same structures. There most ions with two or more negative charges don't bind their last electrons, which only the basis holds in.", "water": "With outer waters, a water molecule's chemical potential is the step from (H₂O)₁₂ to (H₂O)₁₃, by the means of about 16 searches of each. Without them, it's that of one molecule in the continuum, at 55.34 mol/L.", "properties": "Charges, spins and Wiberg's bond orders are of ωB97M-V's orbitals in SMD, in intrinsic atomic orbitals that are built on the free atoms' Hartree–Fock orbitals. The frontier levels are that calculation's too, where the lowest empty one is often a diffuse state, and the dipole is about the centre of mass.", "tests": "Of 464 species that were searched again with twice the starts, 13 came out over 14 kJ/mol lower with outer waters, which is 2.5 powers of ten in a constant, and 13 as much higher. The largest fall was 25 kJ/mol. Of 925 searches of outer waters on ions that had several, 1 ended over 25 kJ/mol above their middle one, or the lower of two. Such a stray is left out, but wouldn't be noticed in a complex with a ligand, which nearly always has only one. In 189 reactions with no outer waters, ωB97M-V/def2-QZVPPD was 2.9 kJ/mol from the main method on average (4.2% of their free energies' mean size). In 189 reactions with no outer waters, ωB97M-V by Psi4 was 0.9 kJ/mol from the main method on average (1.3% of their free energies' mean size).", "runs": "The runs below include those on rival forms, whose warnings needn't apply to the forms that are used."}, "doubts": ["Some of these results are doubtful; see the notes after them."], "results": [{"model": "with 12 outer waters", "equation": "[Ga(C₂H₃N₃)(H₂O)₅]³⁺ + C₂H₃N₃ ⇌ [Ga(C₂H₃N₃)₂(H₂O)₄]³⁺ + H₂O", "known_error": "Against 553 binding constants that were measured, or follow from measured constants, ωB97M-V's values with 12 outer waters were 2.5 powers of ten off on average (50% of their mean size), with a mean error of +1.8. The other methods' average misses were: PBE0-D3(BJ) 3.3, r²SCAN-D4 2.9, CCSD(T) 2.5 (on 131). Between like-charged cases that differ only in the ion or the ligand, the 2741 changes were off by 67% of their measured mean size, and 92% of the 1754 of a power of ten or more had the right sign. Within one oxidation state, the 2708 changes were off by 67% of their measured mean size, and 92% of the 1736 of a power of ten or more had the right sign. The check of ωB97M-V, whose marks were 2 powers of ten, 50% and 85%, was missed. For the 270 with a ligand that we class, like this one, as binding by one donor, the mean error was +0.3, with a standard deviation of 1.9. For the 7 with this ion, the mean error was +3.3, with a standard deviation of 3.2. Too few have this case's charges or this ligand to give an error for those.", "scatter": "Independent searches of one solute's outer waters scatter by about 6 kJ/mol, which here is a standard deviation of about 1.5 in the value.", "log₁₀ K of binding": {"ωB97M-V": -2.4, "PBE0-D3(BJ)": -1.8, "r²SCAN-D4": -2.6}, "agreement": "The 3 methods agree in sign, and span 0.8, or 33% of ωB97M-V's value. They share the structures and the model of the water, whose errors aren't in that spread."}, {"model": "with no outer waters", "equation": "[Ga(C₂H₃N₃)(H₂O)₅]³⁺ + C₂H₃N₃ ⇌ [Ga(C₂H₃N₃)₂(H₂O)₄]³⁺ + H₂O", "known_error": "Against 553 binding constants that were measured, or follow from measured constants, ωB97M-V's values with no outer waters were 9.3 powers of ten off on average (185% of their mean size), with a mean error of +9.3. The other methods' average misses were: PBE0-D3(BJ) 10.0, r²SCAN-D4 10.1, LC-ωPBE-D3(BJ) 10.4, CCSD(T) 9.1 (on 188). Between like-charged cases that differ only in the ion or the ligand, the 2741 changes were off by 121% of their measured mean size, and 93% of the 1754 of a power of ten or more had the right sign. Within one oxidation state, the 2708 changes were off by 120% of their measured mean size, and 93% of the 1736 of a power of ten or more had the right sign. The check of ωB97M-V, whose marks were 2 powers of ten, 50% and 85%, was missed. For the 270 with a ligand that we class, like this one, as binding by one donor, the mean error was +6.9, with a standard deviation of 5.1. For the 7 with this ion, the mean error was +16.2, with a standard deviation of 8.6. Too few have this case's charges or this ligand to give an error for those.", "log₁₀ K of binding": {"ωB97M-V": 2.7, "PBE0-D3(BJ)": 3.4, "r²SCAN-D4": 2.8, "LC-ωPBE-D3(BJ)": 3.8}, "agreement": "The 4 methods agree in sign, and span 1.1, or 41% of ωB97M-V's value. They share the structures and the model of the water, whose errors aren't in that spread.", "in_another_continuum": {"ωB97M-V in C-PCM": 7.3}}], "free_energy's_parts_kJ_per_mol": {"ωB97M-V energy in a vacuum": -293.0, "ωB97M-V SMD solvation": 262.3, "B3LYP-D4 nuclear motion, with spin and symmetry": 15.5, "total with no outer waters": -15.2, "ωB97M-V change to the model with outer waters": 29.0, "total with 12 outer waters": 13.8}, "species": [{"species": "[Ga(C₂H₃N₃)(H₂O)₅]³⁺", "spin": "singlet", "coordination_number": 6, "shape": "octahedral", "opposite_each_other": ["H₂O and H₂O", "H₂O and H₂O", "H₂O and ring N (like atom 3) of C₂H₃N₃"], "bonds_to_the_centre": [{"donor": "ring N (like atom 3) of C₂H₃N₃", "B3LYP-D4_lengths_Å": [1.998], "ωB97M-V_bond_orders": [0.48]}, {"donor": "H₂O", "B3LYP-D4_lengths_Å": [2.007, 2.008, 2.012, 2.015, 2.023], "ωB97M-V_bond_orders": [0.39, 0.4, 0.39, 0.4, 0.39]}], "ωB97M-V_charges_e": {"Ga": 1.39, "C₂H₃N₃": 0.35, "H₂O, on average": 0.25}, "the_ligands'_movable_protons_are_on": {"ring N (like atom 1)": 1}, "most_positive_proton": {"on": "O", "ωB97M-V_charge_e": 0.457, "B3LYP-D4_bond_length_Å": 0.974}, "ωB97M-V_levels_eV": {"highest filled": -11.019, "lowest empty": 0.148}, "ωB97M-V_dipole_D": 14.79, "ωB97M-V_SMD_solvation_energy_kJ_per_mol": -1878.1, "B3LYP-D4_zero_point_energy_kJ_per_mol": 498.6, "symmetry_number": 4, "searched": {"relaxations by the learned potential": 528, "constitutions ranked by DFT": 34, "forms that DFT began to relax": 9}, "other_forms": [{"form": "[Ga(C₂H₃N₃)(H₂O)₅]³⁺", "spin": "singlet", "shape": "octahedral", "donors": {"ring N (like atom 1) of C₂H₃N₃": 1, "H₂O": 5}, "the_ligands'_movable_protons_are_on": {"ring N (like atom 3)": 1}, "free_energy_above_it_with_no_outer_waters_kJ_per_mol": {"ωB97M-V": -2.8, "PBE0-D3(BJ)": -3.8, "r²SCAN-D4": -5.2, "LC-ωPBE-D3(BJ)": -2.7}}], "forms_compared_with_outer_waters": {"about": "Each is from its own search, and as DFT left it. Their free energies are by ωB97M-V and the learned potential's vibrations, and are unsure by about 10 kJ/mol. ", "forms": [{"form": "[Ga(C₂H₃N₃)(H₂O)₅]³⁺", "spin": "singlet", "shape": "octahedral", "donors": {"ring N (like atom 3) of C₂H₃N₃": 1, "H₂O": 5}, "the_ligands'_movable_protons_are_on": {"ring N (like atom 1)": 1}, "free_energy_kJ_per_mol": 0}, {"form": "[Ga(C₂H₃N₃)(H₂O)₅]³⁺", "spin": "singlet", "shape": "octahedral", "donors": {"ring N (like atom 1) of C₂H₃N₃": 1, "H₂O": 5}, "the_ligands'_movable_protons_are_on": {"ring N (like atom 3)": 1}, "free_energy_kJ_per_mol": 22}]}, "its_clusters_with_outer_waters": [{"hydrogen_bonds_given_to_the_outer_waters": 11, "hydrogen_bonds_taken_from_them": 1, "ωB97M-V_charge_on_them_e": 0.95, "B3LYP-D4_bonds_to_the_centre_Å": {"ring N (like atom 3) of C₂H₃N₃": [2.033], "H₂O": [1.993, 2.002, 2.009, 2.019, 2.02]}, "ωB97M-V_chemical_potential_less_that_with_no_outer_waters_kJ_per_mol": -92.0}]}, {"species": "C₂H₃N₃", "spin": "singlet", "the_ligands'_movable_protons_are_on": {"ring N (like atom 1)": 1}, "most_positive_proton": {"on": "N", "ωB97M-V_charge_e": 0.378, "B3LYP-D4_bond_length_Å": 1.02}, "ωB97M-V_most_negative_donor's_charge_e": -0.51, "ωB97M-V_levels_eV": {"highest filled": -10.079, "lowest empty": 1.347}, "ωB97M-V_dipole_D": 4.02, "ωB97M-V_SMD_solvation_energy_kJ_per_mol": -46.5, "B3LYP-D4_zero_point_energy_kJ_per_mol": 157.5, "symmetry_number": 1, "searched": {"relaxations by the learned potential": 132, "constitutions ranked by DFT": 2, "forms that DFT began to relax": 2}, "its_clusters_with_outer_waters": [{"hydrogen_bonds_given_to_the_outer_waters": 1, "hydrogen_bonds_taken_from_them": 3, "ωB97M-V_charge_on_them_e": -0.1, "ωB97M-V_chemical_potential_less_that_with_no_outer_waters_kJ_per_mol": 20.5}, {"hydrogen_bonds_given_to_the_outer_waters": 1, "hydrogen_bonds_taken_from_them": 3, "ωB97M-V_charge_on_them_e": -0.1, "ωB97M-V_chemical_potential_less_that_with_no_outer_waters_kJ_per_mol": 21.4}, {"hydrogen_bonds_given_to_the_outer_waters": 1, "hydrogen_bonds_taken_from_them": 2, "ωB97M-V_charge_on_them_e": -0.1, "ωB97M-V_chemical_potential_less_that_with_no_outer_waters_kJ_per_mol": 20.8}]}, {"species": "[Ga(C₂H₃N₃)₂(H₂O)₄]³⁺", "spin": "singlet", "coordination_number": 6, "shape": "octahedral", "opposite_each_other": ["H₂O and H₂O", "H₂O and ring N (like atom 1) of C₂H₃N₃", "H₂O and ring N (like atom 1) of C₂H₃N₃"], "bonds_to_the_centre": [{"donor": "ring N (like atom 1) of C₂H₃N₃", "B3LYP-D4_lengths_Å": [2.02, 2.025], "ωB97M-V_bond_orders": [0.46, 0.46]}, {"donor": "H₂O", "B3LYP-D4_lengths_Å": [2.009, 2.014, 2.037, 2.039], "ωB97M-V_bond_orders": [0.4, 0.4, 0.38, 0.38]}], "ωB97M-V_charges_e": {"Ga": 1.32, "C₂H₃N₃, on average": 0.39, "H₂O, on average": 0.23}, "the_ligands'_movable_protons_are_on": {"ring N (like atom 3)": 2}, "most_positive_proton": {"on": "O", "ωB97M-V_charge_e": 0.453, "B3LYP-D4_bond_length_Å": 0.974}, "ωB97M-V_levels_eV": {"highest filled": -11.02, "lowest empty": 0.304}, "ωB97M-V_dipole_D": 5.0, "ωB97M-V_SMD_solvation_energy_kJ_per_mol": -1631.5, "B3LYP-D4_zero_point_energy_kJ_per_mol": 592.5, "symmetry_number": 2, "searched": {"relaxations by the learned potential": 264, "constitutions ranked by DFT": 26, "forms that DFT began to relax": 9}, "B3LYP-D4_harmonic_wavenumbers_cm⁻¹": "67i 33 37 42 61 94 96 110 146 158 167 190 196 207 231 235 248 263 267 296 303 357 359 411 426 469 514 612 629 632 633 697 700 702 713 719 745 822 832 893 894 917 918 981 981 997 998 1083 1085 1122 1122 1170 1171 1232 1232 1354 1355 1446 1447 1537 1542 1560 1563 1583 1584 1590 1598 3290 3290 3299 3299 3434 3446 3565 3567 3710 3714 3754 3761 3782 3784", "B3LYP-D4_atoms_Å": "Ga 0.000 0.000 0.000; C -3.580 -1.356 -1.367; N -4.001 -1.129 -0.091; C -2.942 -0.651 0.589; N -1.922 -0.590 -0.244; N -2.317 -1.033 -1.478; H -4.214 -1.747 -2.160; H -2.938 -0.368 1.639; C -0.888 3.924 0.523; N -0.816 3.984 -0.837; C -0.506 2.748 -1.267; N -0.394 1.970 -0.206; N -0.633 2.705 0.924; H -1.122 4.774 1.161; H -0.373 2.449 -2.304; O 0.506 -1.934 0.391; O 0.203 -0.279 -1.979; O 1.992 0.429 0.053; O -0.256 0.258 1.981; H -4.938 -1.292 0.284; H -0.969 4.808 -1.422; H 1.113 -2.094 1.136; H 0.855 -2.444 -0.362; H 0.979 -0.774 -2.296; H -0.610 -0.724 -2.321; H 2.268 1.217 0.556; H 2.592 -0.290 0.320; H -0.391 1.224 2.140; H 0.466 -0.039 2.563", "its_clusters_with_outer_waters": [{"hydrogen_bonds_given_to_the_outer_waters": 7, "hydrogen_bonds_taken_from_them": 2, "ωB97M-V_charge_on_them_e": 0.68, "B3LYP-D4_bonds_to_the_centre_Å": {"ring N (like atom 1) of C₂H₃N₃": [2.046, 2.048], "H₂O": [1.987, 2.01, 2.018, 2.02]}, "ωB97M-V_chemical_potential_less_that_with_no_outer_waters_kJ_per_mol": -51.2}], "the_first_cluster's_B3LYP-D4_atoms_Å": "Ga 0.000 0.000 0.000; C -3.612 -0.604 -1.822; N -4.130 -0.396 -0.582; C -3.079 -0.166 0.227; N -1.975 -0.231 -0.493; N -2.304 -0.508 -1.790; H -4.211 -0.819 -2.704; H -3.136 0.038 1.293; C -0.547 3.993 0.729; N -0.404 4.116 -0.617; C -0.177 2.875 -1.085; N -0.183 2.037 -0.066; N -0.416 2.737 1.087; H -0.738 4.827 1.402; H -0.020 2.612 -2.128; O 0.124 -2.005 0.198; O 0.374 -0.099 -1.949; O 1.958 0.216 0.401; O -0.489 0.102 1.957; H -5.150 -0.415 -0.306; H -0.458 5.001 -1.181; H 0.079 -2.320 1.116; H 0.907 -2.490 -0.230; H 1.166 -0.625 -2.305; H -0.443 -0.383 -2.415; H 2.149 0.957 1.069; H 2.401 -0.599 0.776; H -0.486 1.039 2.240; H 0.140 -0.414 2.549; O 3.070 -1.983 1.421; H 4.024 -1.973 1.595; H 2.923 -2.578 0.645; O 2.416 2.123 2.118; H 1.562 2.587 2.144; H 2.500 1.690 3.007; O -0.562 6.470 -2.028; H -1.183 6.444 -2.774; H 0.281 6.751 -2.420; O 3.952 0.630 -1.565; H 3.248 0.629 -0.881; H 3.888 1.497 -1.992; O 2.783 -1.778 -5.459; H 2.435 -1.058 -6.008; H 2.291 -2.563 -5.747; O 2.648 0.749 4.455; H 2.113 -0.037 4.197; H 2.185 1.135 5.214; O -6.769 -0.429 0.068; H -7.041 0.365 0.592; H -7.036 -1.193 0.601; O 2.014 -5.790 -1.612; H 2.546 -6.390 -1.066; H 1.113 -6.148 -1.559; O 1.221 -1.346 3.341; H 0.871 -2.094 3.847; H 1.880 -1.719 2.706; O 2.197 -3.177 -0.827; H 2.126 -4.119 -1.116; H 2.399 -2.626 -1.623; O 2.500 -1.331 -2.776; H 3.163 -0.650 -2.502; H 2.603 -1.475 -3.749; O -7.518 1.805 1.485; H -7.871 2.501 0.908; H -6.778 2.229 1.950"}], "notes_on_the_results": {"doubts": ["[Ga(C₂H₃N₃)₂(H₂O)₄]³⁺: In a cluster with outer waters: It has an imaginary wavenumber of 125i cm⁻¹, which was counted as real, so it may not be a minimum."]}, "run_times": ["a search by a learned potential (OrbMol-v2, with a cheap continuum), with single points by B3LYP-D4 in C-PCM water in PySCF, 3 runs (3 to 24 atoms): 18 to 638 s each on 8 vCPUs (AMD EPYC).", "relaxation of the likeliest forms by B3LYP-D4 in C-PCM water, in PySCF (24 atoms): 929 s on 8 vCPUs (AMD EPYC).", "a search by a learned potential (OrbMol-v2, with a cheap continuum), with single points and forces by B3LYP-D4 in C-PCM water in PySCF, 2 runs (24 atoms): 575 to 577 s each on 8 vCPUs (AMD EPYC, Intel Xeon).", "relaxation of the likeliest forms by B3LYP-D4 in C-PCM water, in PySCF, 2 runs (3 to 8 atoms): 17 to 44 s each on 4 vCPUs (AMD EPYC).", "vibrations by B3LYP-D4 in C-PCM water, in PySCF, 2 runs (3 to 8 atoms): 5 to 62 s each on 4 vCPUs (AMD EPYC).", "def2-TZVPD single points in PySCF, in four functionals in SMD water, and in ωB97M-V also in C-PCM and a vacuum, 6 runs (3 to 24 atoms): 11 to 723 s each on 4 vCPUs (AMD EPYC).", "vibrations by B3LYP-D4 in C-PCM water, in PySCF, 3 runs (24 to 29 atoms): 557 to 1,610 s each on 16 vCPUs (AMD EPYC).", "a search of outer waters by a learned potential (OrbMol-v2, with a cheap continuum), 6 runs (44 to 65 atoms): 694 to 1,804 s each on 32 vCPUs (AMD EPYC, Intel Xeon).", "relaxation with outer waters by B3LYP-D4 in C-PCM water, in PySCF, 5 runs (44 to 60 atoms): 395 to 1,115 s each on 16 vCPUs (AMD EPYC).", "def2-TZVPD single points in PySCF, in three functionals in SMD water, 3 runs (60 to 65 atoms): 883 to 1,148 s each on 32 vCPUs (AMD EPYC, Intel Xeon).", "vibrations with outer waters by B3LYP-D4 in C-PCM water, in PySCF, 10 runs (44 to 65 atoms): 1,163 to 3,327 s each on 32 vCPUs (AMD EPYC, Intel Xeon).", "def2-TZVPD single points in PySCF, in three functionals in SMD water, 3 runs (44 atoms): 509 to 604 s each on 16 vCPUs (AMD EPYC).", "a search by a learned potential (OrbMol-v2, with a cheap continuum), with single points and forces by B3LYP-D4 in C-PCM water in PySCF (32 atoms): 1,051 s on 16 vCPUs (AMD EPYC).", "relaxation of the likeliest forms by B3LYP-D4 in C-PCM water, in PySCF (29 atoms): 885 s on 16 vCPUs (AMD EPYC).", "def2-TZVPD single points in PySCF, in four functionals in SMD water, and in ωB97M-V also in C-PCM and a vacuum, 4 runs (29 atoms): 652 to 908 s each on 8 vCPUs (AMD EPYC).", "relaxation with outer waters by B3LYP-D4 in C-PCM water, in PySCF (65 atoms): 806 s on 32 vCPUs (AMD EPYC)."]}